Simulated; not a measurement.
{"formula": "YCo2Ga3", "space_group": "P6/mmm", "property": "optical response and colour of a metal", "method": {"name": "r²SCAN", "program": "dft", "known_error": "In our tests on 21 metals, its reflectance near 633 nm missed the measured one by 4 percentage points in the median, but by 19 to 28 in copper, TiN and AuAl₂, and in an earlier test by 38 in VN."}, "notes": ["The spectrum is that of independent particles, without local fields or spin–orbit coupling. The free electrons' damping isn't calculated, but taken as 0.1 eV. The transitions between bands are smeared by 0.1 eV, and their lifetimes, which would smooth peaks and dips, are left out.", "A reflectance is a flat surface's at normal incidence, and the colour is that of its mirror reflection in daylight. They and ε are means over polarisations. The film is free-standing and has that mean ε, and the sunlight is AM1.5G. The sphere is far smaller than the wavelength, and a value for a range is a mean over photon energy. The dip is the lowest clear local minimum from 390 to 750 nm, and its place is only rough.", "These are the figures of the magnetic order that is given, and can change much with that order. The plasma energy and colour can be far off if the moments are false.", "The lowest plasmon is taken as the first energy at which ε₁ rises through zero with an ε₂ under 2, or under 5 if that zero is sharp. The strongest peak of energy loss can lie far higher. Over 8 eV ε₁ often grazes zero, so the plasmon can be many eV wide, and another zero could have counted. Its energy hasn't been tested against measurement.", "The remaining notes are on the crystal's structure and ground state.", "r²SCAN puts the magnetic metals Cr, Fe and Co too low in energy beside many of their compounds, so one that has been made can seem unstable, most of all where that element is among its competing phases.", "r²SCAN can give a metal moments that are too large, or that the real one lacks, and can choose the wrong order."], "caution": "The crystal's structure or ground state is in some doubt; see the notes after the results.", "values": {"unscreened_plasma_energy_of_free_electrons_eV": 1.88, "least_unscreened_plasma_energy_over_polarisations_eV": 1.78, "polarisation_of_plasmon_and_onset": "none, as they are those of the mean ε", "lowest_plasmon_eV": 14.92, "interband_onset_eV": null, "reflectance_percent": {"450 nm": 43, "550 nm": 46, "633 nm": 54, "650 nm": 55}, "permittivity_at_633_nm": {"ε1": -2.6, "ε2": 18}, "dip_in_reflectance": {"wavelength_nm": 490, "reflectance_percent": 36}, "interband_ε2": {"0.5 eV": 78, "0.75 eV": 41, "1 eV": 42, "1.25 eV": 26, "1.5 eV": 30, "2 eV": 17, "3 eV": 13, "5 eV": 13}, "plasmonic_quality_−ε1/ε2_at_633_nm": 0.15, "colour_CIELAB": {"L*": 74, "a*": 8, "b*": 6, "C*": 10}, "sunlight_absorbed_by_an_opaque_piece_percent": 46, "daylight_through_a_10_nm_film_percent": 35, "width_of_hyperbolic_range_eV": 0.0, "absorption_of_a_small_sphere_in_water_um2_per_um3": {"400 to 700 nm": 15, "700 to 1350 nm": 5.3}, "mean_interband_ε2_from_800_to_2500_nm": 38}, "structure": {"cell": {"a": 5.217, "c": 3.948}, "sites": [["Y", "1a", 0, 0, 0], ["Co", "2c", "1/3", "2/3", 0], ["Ga", "3g", 0.5, 0, 0.5]], "relaxed_in": "r²SCAN", "starting_structure": "a calculated one from the Alexandria database"}, "ground_state": {"method": "r²SCAN", "program": "dft", "energy_above_hull_meV_per_atom": 81, "magnetic_order": "antiferromagnetic"}, "notes_on_the_results": {"notes": ["The free electrons' plasma energy is 1.88 eV (1.9 across c and 1.8 along c). The mean ε₁ first rises through zero at 0.72 eV, but with an ε₂ of 44 that is too damped to count as a plasmon. The lowest zero that is sharp, or has little loss, is the plasmon at 14.92 eV.", "Up to 8 eV, the mean ε₂ of the transitions between bands has local peaks of 14 at 3.3 eV and 14 at 4.9 eV. It is already over 1 at 0.3 eV, the lowest energy that is looked at, so no onset is given. A clear window, in which it stays under 1 just above the plasmon, is looked for only where the plasmon lies under 5 eV.", "At 633 nm, by axis, ε is 0.10 + 16i across c and −8.1 + 21i along c. Depending on the polarisation, it reflects 50% across c and 63% along c, a contrast of 13 points.", "Between 0.5 and 5 eV, a small sphere of it in water absorbs with its most prominent peak at 2.32 eV, where its cross-section for each volume is 20 μm² per μm³ and ε is −3.1 + 12i for the polarisation that absorbs most. By 5 eV that cross-section has risen further, to 38. The sphere's plasmon needs ε₁ near −3.5 and a small ε₂.", "From 2.66 eV to 3.80 eV, ε₁ is negative for one polarisation and positive for another, and that is the widest of several such stretches. But to count as hyperbolic it has to be larger in size than ε₂ in both, and no such range is 0.05 eV wide. Within that stretch it comes nearest at 3.59 eV, where ε is 2.8 + 14i across c and −2.1 + 10i along c.", "The remaining notes are on the crystal's structure and ground state.", "Another structure of this formula, one from OQMD in space group Cmcm, lies 26 meV per atom below the crystal."]}, "run_times": {"this_property": ["r²SCAN single point with independent-particle optics (12 atoms, 700 k-points, 171 bands, k·p interpolation between the k-points, spin-polarised): 73 s on 16 vCPUs (AMD EPYC)."]}}